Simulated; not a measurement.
{"formula": "BaGaAlS4", "space_group": "P4/nbm", "property": "Seebeck coefficient against doping and temperature", "of": {"carriers": "holes"}, "method": {"name": "Boltzmann equation at a constant relaxation time, on HSE06's bands with spin–orbit coupling", "program": "The DFT code and BoltzTraP2 26.3.1", "known_error": "In our only tests with gaps over 1 eV in r²SCAN, on three oxides and TiCoSb, whose gaps reach 2.2 eV, it fell short of all 14 measured coefficients, typically by a third. Our tests had bands that were fitted to HSE06's levels at fewer k-points."}, "notes": ["Each mass is that of one parabolic band with as many holes and the same conductivity or Seebeck coefficient.", "The values without an axis are for grains of all orientations side by side.", "While one sign of carrier conducts, the coefficient depends on how the relaxation time changes with energy, and not on its length. The second set of values has scattering in proportion to the density of states, which in doped crystals missed measurements by more, nearly always falling short, and sometimes had the wrong sign.", "The highest power factor is sought among the dopings of 10¹⁷ to 10²¹ per cm³ that give the coefficient the carriers' own sign, and leave the Fermi level within 0.5 eV of the gap.", "Doping only moves the Fermi level in the static crystal's bands, which is crude at 10²¹ per cm³. Phonon drag and polarons are left out, and whether the crystal can be so doped or so heated isn't calculated.", "The remaining notes are on the crystal's structure and ground state.", "The gap in r²SCAN+rVV10 is typically 20 to 30% too narrow, by our tests."], "structure": {"origin_choice": 2, "cell": {"a": 7.745, "c": 5.927}, "sites": [["Ba", "2a", 0.25, 0.25, 0], ["Ga", "2d", 0.75, 0.25, 0.5], ["Al", "2c", 0.75, 0.25, 0], ["S", "8m", 0.0925, 0.9075, 0.2464]], "relaxed_in": "r²SCAN+rVV10", "starting_structure": "a calculated one, made by putting other elements into a structure from the Materials Project or the Crystallography Open Database and relaxing it with the learned potential PET-OMat"}, "values": {"net_doping_per_cm3": [1e+18, 1e+19, 1e+20, 1e+21], "seebeck_coefficient_microvolt_per_K": {"300 K": [566, 373, 205, 69], "600 K": [686, 488, 294, 116], "900 K": [737, 539, 342, 154]}, "seebeck_coefficient_with_scattering_by_density_of_states_microvolt_per_K": {"300 K": [444, 252, 106, 41], "600 K": [586, 390, 206, 69], "900 K": [659, 461, 268, 97]}, "seebeck_coefficient_by_axis_microvolt_per_K": {"a": {"300 K": [561, 368, 202, 63], "600 K": [678, 480, 286, 106], "900 K": [727, 529, 332, 144]}, "c": {"300 K": [579, 384, 211, 83], "600 K": [701, 503, 310, 134], "900 K": [755, 557, 360, 172]}}, "conductivity_over_relaxation_time_1e18_per_ohm_m_s": {"300 K": [0.023, 0.23, 2.2, 19], "600 K": [0.02, 0.2, 1.9, 17], "900 K": [0.016, 0.16, 1.6, 14]}, "conductivity_over_relaxation_time_by_axis_1e18_per_ohm_m_s": {"a": {"300 K": [0.024, 0.24, 2.3, 19], "600 K": [0.02, 0.2, 1.9, 16], "900 K": [0.015, 0.15, 1.5, 13]}, "c": {"300 K": [0.02, 0.2, 2.0, 20], "600 K": [0.019, 0.19, 1.9, 18], "900 K": [0.017, 0.17, 1.7, 16]}}, "fermi_level_below_the_valence_band_top_eV": {"300 K": [-0.09, -0.03, 0.04, 0.17], "600 K": [-0.26, -0.14, -0.02, 0.15], "900 K": [-0.46, -0.28, -0.1, 0.11]}, "conductivity_mass_in_electron_masses": {"300 K": [1.2, 1.2, 1.3, 1.5], "600 K": [1.4, 1.4, 1.5, 1.7], "900 K": [1.8, 1.8, 1.8, 2.1]}, "seebeck_mass_in_electron_masses": {"300 K": [1.8, 1.8, 2.2, 2.4], "600 K": [2.2, 2.2, 2.3, 2.2], "900 K": [2.2, 2.2, 2.2, 2.1]}, "highest_power_factor_over_relaxation_time_1e10_W_per_m_K2_s": {"300 K": 13, "600 K": 25, "900 K": 33}, "doping_at_that_power_factor_per_cm3": {"300 K": 4e+20, "600 K": 5e+20, "900 K": 7e+20}, "seebeck_coefficient_at_that_power_factor_microvolt_per_K": {"300 K": 122, "600 K": 165, "900 K": 178}, "gap_of_these_bands_eV": 3.77}, "ground_state": {"method": "r²SCAN+rVV10", "program": "dft", "energy_above_hull_meV_per_atom": 12, "magnetic_order": "none"}, "notes_on_the_results": {"notes": ["HSE06's levels were calculated at every k-point. A rough fit to them, from r²SCAN's bands, served only to choose the first of those k-points.", "The bands have a gap of 3.77 eV, against a gap of 3.15 eV in r²SCAN with spin–orbit coupling.", "Within 0.3 eV of their top, the valence bands have maxima at Γ (one valley), at M (one valley, 0.08 eV lower), at Γ (one valley, 0.08 eV lower) and at Γ (one valley, 0.29 eV lower). Valleys with a barrier of under 15 meV between them count as one. Where two bands cross, the interpolation can make the crossing look like a valley.", "The sums count the calculated bands' states within 1.2 eV of the band edges, with BoltzTraP2's limit on the Fermi function's argument (fd._FD_XMAX) set to 60. For the second set, our script finds the mean squared velocity at each energy in bins of 0.005 meV, on up to eight randomly shifted k-meshes.", "BoltzTraP2 interpolated the bands from 91 k-points that symmetry leaves distinct, and misses further points near the edges by about 2 meV. As a check, the sums were repeated with those further points in the interpolation, with other random shifts. That changes the given tables of Seebeck coefficients and conductivities by 2% or less, with a coefficient's size taken as at least 86 μV/K and at most 500."]}, "run_times": {"this_property": ["r²SCAN single point, 2 runs (14 atoms): 9 s (36 k-points) and 15 s (175 k-points) on 4 vCPUs (AMD EPYC).", "r²SCAN single point with band energies, 2 runs (14 atoms, 36 k-points): 8 s (bands at 6 k-points) and 16 s (bands at 36 k-points) on 4 vCPUs (AMD EPYC).", "r²SCAN+SOC single point with band energies, 4 runs (14 atoms, 36 k-points): from 8 s (bands at 6 k-points) to 42 s (bands at 82 k-points) on 16 vCPUs, summing to 82 s.", "Gaussian-process model of a hybrid's correction to the bands, 4 runs: 1 to 2 s each on 4 vCPUs (AMD EPYC), summing to 6 s.", "HSE06+SOC single point with band energies, 4 runs (14 atoms, 3×3×3 k-mesh, light settings): from 55 s (bands at 12 k-points) to 2.0 min (bands at 9 k-points) on 32 vCPUs, summing to 5.9 min.", "HSE06+SOC single point with band energies, 2 runs (14 atoms, 3×3×3 k-mesh, light settings): 5.9 min (bands at 61 k-points) and 6.5 min (bands at 62 k-points) on 32 vCPUs (Intel Xeon).", "BoltzTraP2, band interpolation and Boltzmann transport, 2 runs (14 atoms, 13 bands): 15 s (123 irreducible k-points) and 18 s (91 irreducible k-points) on 4 vCPUs (AMD EPYC).", "BoltzTraP2, band interpolation and search for valleys (14 atoms, 13 bands, 91 irreducible k-points): 3 s on 4 vCPUs (AMD EPYC).", "Together these used 10 vCPU-hours."]}}